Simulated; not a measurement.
{"material": "amorphous SiO₂/largely crystalline HfO₂ with an oxide layer of Ho, at 3.6×10¹⁴ cations/cm²", "family": "thinner and thicker dipole layers between amorphous silica and largely crystalline hafnia", "design": {"dopant": "Ho", "codopant": null, "share": 50, "cations": 4}, "added_cations_1e14_per_cm2": {"Ho": 3.63}, "method": "Learned potentials made this structure. NEP89 quenched the two films, and PET-MAD relaxed them, and then, with every mass set to 25 u, melted the middle of the stack at 5000 K, held it at 3200 K for 4.5 ps, cooled it to 1400 K in 9 ps and then to 100 K, and relaxed it. r²SCAN in our DFT code at 500 eV (PAW, Γ point, dipole correction) then relaxed it for up to 12 steps, towards 0.12 eV/Å. Atoms tagged 0 stayed where the potentials put them, and those tagged 2 moved as one body. The undoped stacks' and crystalline oxides' values were calculated beforehand in our DFT code, with the same PAW files. A threshold shift is the vacuum step of a blank, which is the same stack with a layer of HfO₂, less this stack's. The learned potential is poor for open 4f shells, so it melted Y in place of Ho, and only the DFT relaxation tells the two apart. There Ho is trivalent, with its 4f electrons held in the core, so their levels are left out of the gap. The blank's layer has as many cations as this one. What HSE06 adds to the blank is taken from a blank with eight. No cell was tested for whether bonds still join the silica to the hafnia.", "check_against_measurements": "At this dose the method failed its check. With La, Al and Y, mean shifts from the blank were 0.165 V off, where predicting no shift gives 0.166, though the three came out in the measured order. From the stack with no layer, which wasn't the check's zero, they were 0.05 V off. The measured values were interpolated or scaled from other doses, and the other elements and quantities are unchecked at this one. No measured shift was compared for Ho.", "limits": "There is no silicon channel, gate metal or fixed charge, and the layer was put at the interface by hand. The potentials have no explicit long-range electrostatics. PET-MAD's energies favour large dipoles more than r²SCAN's do, so it probably exaggerates differences between layers. The slab's free faces can set its gap. The melt's height is fixed by an assumed volume for each oxide, which the added thickness mostly repeats.", "note": "This is one small glass. Its step scatters from glass to glass by 0.6 to 1.2 V, depending on the layer, so only the mean of many is a prediction. A state's shares are as our DFT code divides it among the atoms, and another division would give other shares.", "caution": "Some of these results are doubtful; see the notes after them.", "zero_of_the_shifts": "The blank only adds HfO₂ to HfO₂, which should shift nothing, yet its vacuum step lies 0.21 ± 0.05 V from that of the stack with no layer, for an unknown cause. So the zero of these shifts is unsure by about that much, and those from the blank were mostly more negative than the measured ones. This layer's mean shift is negative from the blank and positive from the stack with no layer, so the calculation doesn't show which way it moves a threshold.", "threshold_shift_of_all_cells_V": {"mean": -0.063, "standard_error": 0.062, "cells": 128, "mean_from_the_stack_with_no_layer": 0.15}, "r2SCAN": {"vacuum_step_hafnia_less_silica_eV": -1.749, "slab_gap_eV": 3.908, "highest_filled_state_shares": {"O": 0.96, "Si": 0.01, "Hf": 0.03, "Ho": 0.01}, "lowest_empty_state_shares": {"O": 0.39, "Si": 0.0, "Hf": 0.61, "Ho": 0.0}, "threshold_shift_V": -0.206, "largest_force_left_eV_per_angstrom": 0.972, "dopants": {"Ho": {"effective_coordination_number": 5.38, "oxygen_bond_angstrom": 2.256, "share_of_its_oxygens_on_Si": 0.53, "share_of_its_oxygens_on_Hf": 0.68}}, "Si_O_Si_bridges": 42, "oxygens_on_one_Si": 12, "O_O_bonds": 0}, "structure_from_the_learned_potentials": {"cell_angstrom": [10.5, 10.5, 28.0], "elements": "O O O O O Si O Si O O O O Si O Si O Si O Si O O O O Si O Si Si Si O Si O O O Si O Si Si O Si Si O O Si O O Si O Si O O O O O O O Si Si O O O O Si O O O O O O Si O O Si O O O O Hf O Hf Hf Hf Hf O O O O O O O Hf O O O O O O Hf O Hf Hf O O O O O O Hf O O O O Hf O Hf O O O Hf O Hf O O O O Hf O O O O O Hf Hf Hf O O Hf Hf O O Hf O Hf Hf Hf O Ho O O O Ho Ho O O Ho", "tags": "1110100010101001100111111110100100011111110100100011001110100000010000101121112222212122212111212212111121221121212122222211221222121111121121121111111111", "positions_angstrom": [[4.802, 1.37, 10.522], [2.546, 7.669, 9.915], [5.356, 6.526, 10.859], [7.817, 4.798, 8.043], [0.422, 1.509, 11.846], [1.522, 1.25, 6.292], [5.402, 3.393, 7.786], [4.64, 0.647, 6.423], [4.137, 7.887, 14.868], [2.52, 8.545, 5.472], [3.919, 4.578, 9.79], [1.077, 5.396, 6.773], [4.737, 0.06, 9.493], [9.558, 6.74, 8.004], [8.636, 4.002, 6.887], [9.524, 1.154, 9.648], [2.433, 7.39, 11.499], [3.071, 0.876, 6.178], [10.462, 2.067, 8.646], [3.206, 8.401, 12.512], [0.899, 7.634, 11.904], [7.535, 6.972, 9.584], [2.093, 9.831, 14.418], [9.47, 5.041, 11.689], [9.758, 9.504, 11.152], [9.883, 8.139, 12.108], [2.818, 8.393, 14.109], [1.106, 8.886, 6.19], [8.366, 4.04, 12.226], [4.436, 5.568, 5.791], [0.708, 10.421, 5.729], [0.792, 3.02, 9.683], [4.964, 9.688, 5.79], [10.241, 6.297, 6.585], [1.336, 2.779, 5.687], [7.988, 5.98, 15.406], [4.396, 5.261, 11.165], [8.4, 1.104, 12.289], [4.259, 2.344, 11.746], [9.539, 0.65, 11.243], [3.037, 5.9, 11.816], [9.481, 5.08, 10.069], [2.011, 4.146, 6.319], [9.406, 8.799, 13.526], [1.316, 8.785, 7.816], [4.153, 4.334, 8.271], [2.601, 2.728, 11.648], [5.995, 3.208, 6.262], [0.04, 7.7, 5.807], [4.352, 5.691, 7.412], [9.203, 6.62, 12.102], [9.377, 6.818, 15.501], [7.597, 3.036, 6.156], [9.241, 5.176, 5.918], [3.146, 10.135, 9.47], [1.043, 2.963, 11.243], [6.383, 7.778, 10.463], [9.753, 3.099, 7.628], [6.952, 8.374, 11.832], [5.626, 4.54, 5.397], [3.855, 8.33, 7.711], [4.02, 8.399, 6.081], [4.667, 7.1, 5.345], [5.421, 1.825, 5.658], [1.115, 1.322, 7.837], [5.622, 9.17, 9.802], [2.792, 3.655, 7.672], [5.012, 0.698, 8.008], [2.661, 8.774, 8.733], [3.067, 4.83, 5.277], [4.923, 3.869, 11.902], [8.626, 5.834, 8.973], [3.614, 8.298, 17.428], [2.731, 3.278, 18.212], [2.337, 2.051, 22.722], [4.088, 0.726, 17.099], [4.28, 4.588, 18.516], [6.057, 8.53, 18.019], [7.587, 8.449, 22.295], [2.335, 5.862, 21.199], [0.587, 8.45, 22.297], [0.587, 3.198, 22.297], [7.587, 6.976, 20.907], [9.277, 8.287, 19.154], [0.586, 9.7, 20.712], [0.429, 4.267, 12.007], [0.587, 1.727, 20.907], [5.838, 7.304, 22.721], [0.587, 4.45, 20.714], [5.881, 1.038, 16.121], [9.335, 9.743, 22.668], [0.488, 5.459, 17.094], [0.451, 2.47, 17.952], [2.378, 5.666, 19.023], [9.336, 2.051, 22.72], [9.364, 5.46, 19.089], [4.087, 8.449, 22.298], [7.586, 1.726, 20.906], [5.358, 7.548, 16.401], [5.836, 5.862, 21.199], [4.387, 5.786, 16.844], [5.902, 0.29, 19.142], [7.523, 0.74, 17.146], [7.606, 5.974, 17.071], [2.336, 7.302, 22.723], [5.776, 3.37, 18.004], [5.836, 0.613, 21.196], [9.336, 7.302, 22.722], [5.966, 9.736, 15.416], [0.781, 8.042, 17.412], [4.085, 4.448, 20.716], [9.504, 6.93, 17.611], [7.586, 9.7, 20.711], [0.81, 4.309, 18.626], [4.085, 9.699, 20.714], [8.829, 8.968, 16.868], [2.334, 9.744, 22.671], [2.336, 0.614, 21.197], [0.587, 6.977, 20.908], [9.337, 0.614, 21.196], [5.836, 2.053, 22.721], [5.836, 4.494, 22.673], [5.842, 5.728, 19.166], [6.808, 7.028, 14.903], [7.586, 3.198, 22.297], [4.087, 1.726, 20.908], [6.498, 2.078, 14.609], [4.086, 6.975, 20.911], [7.584, 4.449, 20.714], [2.334, 4.493, 22.674], [4.242, 9.777, 18.579], [9.337, 5.863, 21.198], [7.676, 9.64, 18.529], [0.564, 0.198, 16.837], [2.282, 0.096, 18.971], [0.357, 9.608, 18.628], [2.19, 1.602, 17.206], [9.336, 4.492, 22.67], [1.653, 7.406, 14.714], [8.141, 2.742, 13.767], [5.837, 9.744, 22.67], [9.359, 1.63, 16.965], [7.4, 4.469, 18.541], [4.087, 3.198, 22.298], [2.21, 2.308, 15.433], [0.071, 8.909, 15.369], [8.563, 3.288, 17.553], [4.22, 1.476, 13.082], [8.034, 4.527, 14.796], [2.172, 1.328, 13.628], [2.319, 6.626, 16.693], [9.355, 0.455, 18.993], [9.449, 1.861, 14.99], [7.188, 8.943, 13.784]]}, "structure_after_r2SCAN": {"cell_angstrom": [10.5, 10.5, 28.0], "elements": "O O O O O Si O Si O O O O Si O Si O Si O Si O O O O Si O Si Si Si O Si O O O Si O Si Si O Si Si O O Si O O Si O Si O O O O O O O Si Si O O O O Si O O O O O O Si O O Si O O O O Hf O Hf Hf Hf Hf O O O O O O O Hf O O O O O O Hf O Hf Hf O O O O O O Hf O O O O Hf O Hf O O O Hf O Hf O O O O Hf O O O O O Hf Hf Hf O O Hf Hf O O Hf O Hf Hf Hf O Ho O O O Ho Ho O O Ho", "tags": "1110100010101001100111111110100100011111110100100011001110100000010000101121112222212122212111212212111121221121212122222211221222121111121121121111111111", "positions_angstrom": [[4.948, 1.359, 10.477], [2.486, 7.701, 9.96], [5.491, 6.556, 10.895], [7.817, 4.798, 8.043], [0.587, 1.482, 11.774], [1.522, 1.25, 6.292], [5.402, 3.393, 7.786], [4.64, 0.647, 6.423], [5.39, 8.515, 14.436], [2.52, 8.545, 5.472], [3.957, 4.657, 9.781], [1.077, 5.396, 6.773], [4.806, 0.035, 9.491], [9.558, 6.74, 8.004], [8.636, 4.002, 6.887], [9.586, 1.112, 9.672], [2.723, 7.478, 11.548], [3.071, 0.876, 6.178], [10.462, 2.067, 8.646], [3.896, 8.402, 12.239], [1.353, 7.894, 12.346], [7.601, 6.978, 9.603], [2.845, 9.865, 14.12], [9.724, 5.002, 11.612], [10.078, 9.414, 11.104], [10.243, 8.143, 12.174], [3.874, 8.588, 13.863], [1.106, 8.886, 6.19], [8.655, 3.923, 12.128], [4.436, 5.568, 5.791], [0.708, 10.421, 5.729], [0.846, 3.014, 9.64], [4.964, 9.688, 5.79], [10.241, 6.297, 6.585], [1.336, 2.779, 5.687], [8.97, 6.026, 15.206], [4.514, 5.296, 11.148], [8.678, 0.826, 12.404], [4.453, 2.364, 11.682], [9.769, 0.541, 11.227], [3.171, 5.925, 11.831], [9.545, 5.07, 10.015], [2.011, 4.146, 6.319], [9.792, 8.827, 13.576], [1.316, 8.785, 7.816], [4.153, 4.334, 8.271], [2.782, 2.671, 11.562], [5.995, 3.208, 6.262], [0.04, 7.7, 5.807], [4.352, 5.691, 7.412], [9.681, 6.6, 12.04], [10.485, 6.646, 15.231], [7.597, 3.036, 6.156], [9.241, 5.176, 5.918], [3.208, 10.112, 9.484], [1.231, 2.911, 11.166], [6.513, 7.821, 10.525], [9.753, 3.099, 7.628], [7.222, 8.427, 11.83], [5.626, 4.54, 5.397], [3.855, 8.33, 7.711], [4.02, 8.399, 6.081], [4.667, 7.1, 5.345], [5.421, 1.825, 5.658], [1.115, 1.322, 7.837], [5.724, 9.177, 9.826], [2.792, 3.655, 7.672], [5.012, 0.698, 8.008], [2.661, 8.774, 8.733], [3.067, 4.83, 5.277], [5.087, 3.897, 11.808], [8.626, 5.834, 8.973], [4.641, 8.34, 17.138], [3.874, 3.216, 17.985], [3.53, 1.879, 22.516], [5.156, 0.768, 17.056], [5.428, 4.553, 18.225], [7.096, 8.3, 18.061], [8.78, 8.277, 22.088], [3.528, 5.691, 20.993], [1.779, 8.278, 22.091], [1.78, 3.027, 22.091], [8.78, 6.804, 20.7], [10.474, 8.075, 18.966], [1.779, 9.529, 20.506], [0.672, 4.236, 11.931], [1.78, 1.556, 20.701], [7.03, 7.132, 22.515], [1.78, 4.278, 20.508], [7.098, 1.314, 16.626], [10.527, 9.571, 22.462], [1.666, 5.324, 16.893], [1.532, 2.321, 17.98], [3.588, 5.582, 18.815], [10.528, 1.879, 22.514], [10.521, 5.258, 18.872], [5.28, 8.277, 22.092], [8.778, 1.554, 20.7], [6.453, 7.751, 16.232], [7.029, 5.69, 20.993], [5.504, 5.819, 16.651], [7.089, 0.267, 18.799], [8.937, 0.609, 17.007], [8.775, 5.874, 16.9], [3.529, 7.13, 22.517], [6.91, 3.16, 17.701], [7.028, 0.441, 20.99], [10.529, 7.13, 22.516], [7.035, 9.814, 15.868], [1.859, 7.927, 17.122], [5.277, 4.277, 20.51], [10.659, 6.76, 17.392], [8.779, 9.528, 20.505], [2.013, 4.191, 18.432], [5.277, 9.527, 20.507], [9.894, 8.692, 16.693], [3.527, 9.572, 22.465], [3.528, 0.442, 20.991], [1.78, 6.805, 20.702], [10.529, 0.442, 20.99], [7.029, 1.881, 22.515], [7.028, 4.322, 22.467], [7.033, 5.493, 18.952], [7.84, 7.164, 14.811], [8.779, 3.026, 22.091], [5.279, 1.555, 20.702], [7.476, 1.924, 14.78], [5.279, 6.803, 20.704], [8.777, 4.278, 20.508], [3.526, 4.322, 22.468], [5.384, 9.688, 18.381], [10.529, 5.691, 20.992], [8.846, 9.427, 18.287], [1.623, 0.063, 16.64], [3.406, -0.053, 18.803], [1.504, 9.446, 18.422], [3.256, 1.488, 17.111], [10.529, 4.32, 22.464], [2.974, 7.429, 14.597], [8.92, 2.714, 13.742], [7.03, 9.572, 22.464], [10.609, 1.59, 16.662], [8.62, 4.346, 18.316], [5.279, 3.026, 22.092], [2.924, 2.3, 15.449], [1.016, 8.656, 15.045], [9.637, 3.193, 17.163], [4.471, 1.562, 13.04], [8.893, 4.548, 14.615], [2.425, 1.425, 13.663], [3.434, 6.559, 16.519], [10.525, 0.225, 18.872], [10.557, 1.878, 14.649], [7.605, 9.422, 13.646]]}, "notes_on_the_results": {"known_limit": "Where our DFT code holds a lanthanide's 4f shell in the core, it uses pslibrary's PAW files with an added f projector. That projector was set by agreement with VASP, so a repeat in VASP isn't wholly independent. "}, "run_times": ["melt and quench of 2 cells with the learned potential PET-MAD, 64 runs (154 atoms): 1,901 to 5,498 s each on 4 vCPUs (AMD EPYC, Intel Xeon).", "r²SCAN relaxation in our DFT code, 128 runs (154 atoms): 103 to 530 s each on 16 vCPUs (AMD EPYC, Intel Xeon).", "HSE06 single point in our DFT code, 4 runs (154 atoms): 610 to 1,066 s each on 16 vCPUs (AMD EPYC, Intel Xeon)."]}